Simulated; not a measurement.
{"formula": "V6O11F", "space_group": "C2", "property": "relaxed structure and formation energy", "method": {"name": "r²SCAN+U (U = 1 eV on V)", "program": "dft", "known_error": "On oxides and halides with a U in our tests, it missed measured formation enthalpies by 0.03 eV per atom and volumes by 1% on average. Its competing phases and elements may have used any of our builds. Put on one zero, their energies agreed within 0.13 meV per atom in nine of ten, but about one magnetic run in fifty ended in another state."}, "notes": ["A learned potential took the relaxation's first steps, and DFT finished it. No distortion of lower symmetry was looked for, except any that an order of spins or orbitals brings, so the crystal may be unstable against one.", "The hull is built from a list of measured and predicted phases of these elements, in the same method. Most of those were relaxed by a learned potential and then loosely by DFT, which in a few left the potential's cell as it was.", "The energies of the metals with a U, and of O₂, F₂ and Cl₂, each have a shift that is fitted to measured formation enthalpies.", "In our tests on fluorides of Cr and Co, the method favoured the metal's higher valence by about 0.2 eV per metal atom, which bears on the energy above the hull.", "The states at the Fermi level are averaged over about 0.1 eV.", "A label such as V1 counts that element's sites, in the structure's order.", "The formation energy is relative to V's fitted energy, O₂'s fitted energy and F₂'s fitted energy.", "The relaxed crystal is itself among the listed phases, one from the Materials Project.", "r²SCAN+U can choose the wrong magnetic order, or give one to a crystal that really has none.", "A U can give moments to a compound with one d electron that really has none, as it does the metal SrVO₃, and VO₂, whose ions really pair."], "caution": "Some of these results are doubtful; see the notes after them.", "structure": {"cell": {"a": 8.672, "b": 6.391, "c": 6.935, "beta": 110.56}, "sites": [["V", "2a", 0, 0, 0], ["V", "2b", 0, 0.0384, 0.5], ["V", "4c", 0.1674, 0.539, 0.6691], ["V", "4c", 0.1797, 0.5371, 0.1832], ["O", "2a", 0, 0.7299, 0], ["O", "4c", 0.0629, 0.5322, 0.3603], ["O", "4c", 0.0979, 0.0369, 0.2961], ["O", "4c", 0.1648, 0.8352, 0.6629], ["O", "4c", 0.1675, 0.2344, 0.6638], ["O", "4c", 0.2353, 0.0329, 0.0337], ["F", "2a", 0, 0.3293, 0]], "relaxed_in": "r²SCAN+U (U = 1 eV on V)", "before_relaxation": {"source": "a calculated one from the Alexandria database", "space_group": "C2", "cell": {"a": 8.863, "b": 6.503, "c": 7.075, "beta": 111.4}, "sites": [["V", "2a", 0, 0, 0], ["V", "2b", 0, 0.028, 0.5], ["V", "4c", 0.1672, 0.5325, 0.672], ["V", "4c", 0.1738, 0.5336, 0.1774], ["O", "2a", 0, 0.7093, 0], ["O", "4c", 0.0649, 0.5178, 0.3656], ["O", "4c", 0.0935, 0.0261, 0.282], ["O", "4c", 0.1687, 0.8181, 0.6649], ["O", "4c", 0.1734, 0.2268, 0.6668], ["O", "4c", 0.2341, 0.0154, 0.0271], ["F", "2a", 0, 0.3223, 0]]}}, "values": {"formation_energy_eV_per_atom": -2.531, "energy_above_hull_meV_per_atom": 6, "band_gap_eV": 0.0, "states_at_fermi_level_per_eV_per_atom": 0.21, "unenhanced_sommerfeld_coefficient_mJ_per_K2_per_mol_of_atoms": 0.49, "density_g_per_cm3": 4.62, "volume_Å3_per_atom": 10.0, "magnetic_order": "ferromagnetic", "kind_of_order_is_decided_in_this_method": true, "net_moment_μB_per_formula_unit": 7.0, "dimensions_of_bonding": 3, "is_polar": true, "nearest_neighbours_Å": {"V–O": 1.73, "V–F": 2.1}, "neighbours": {"V1": "5 O (1 at 1.73, 2 at 1.94 and 2 at 1.98 Å) and 1 F at 2.10 Å [VO₅F octahedron, uneven bonds, angles 79 to 99°]", "V2 and V3": "6 O at 1.89 to 2.01 Å [VO₆ octahedron, angles 80 to 101°]", "V4": "5 O at 1.85 to 2.04 Å and 1 F at 2.10 Å [VO₅F octahedron, uneven bonds, angles 76 to 100°]", "O1": "3 V (1 at 1.73 and 2 at 2.04 Å)", "O2, O3, O4, O5 and O6": "3 V at 1.85 to 2.01 Å", "F": "3 V at 2.10 Å"}, "shortest_distances_of_other_pairs_Å": {"V–V": 2.87}, "lowest_mixture_of_other_formulas": [{"formula": "VO2", "space_group": "P2_1/c", "share_of_atoms": 0.5, "formation_energy_eV_per_atom": -2.465, "structure_is_from": "our own calculations"}, {"formula": "V3O5F", "space_group": "Pmn2_1", "share_of_atoms": 0.5, "formation_energy_eV_per_atom": -2.609, "structure_is_from": "the Materials Project"}], "energy_above_that_mixture_meV_per_atom": 6}, "notes_on_the_results": {"notes": ["Through their 5 O and 1 F, V1 and V4 each share edges with 2 V, and corners with 8 V (V–O/F–V 124 to 136°). Through their 6 O, V2 and V3 each share edges with 2 V, and corners with 8 V (V–O–V 124 to 136°).", "Another structure of this formula, one from the Materials Project in space group Cm, lies 5 meV per atom above the crystal, which counts as a tie, and has nearly the same volume.", "Occupations of the d shells' natural orbitals, out of 1 for each spin, with U = 1 eV on V: V1, majority 0.97, 0.36, 0.29, 0.28, 0.26 and minority 0.28, 0.27, 0.18, 0.16, 0.08; V2, majority 0.97, 0.37, 0.30, 0.29, 0.28 and minority 0.29, 0.27, 0.15, 0.14, 0.08; V3, majority 0.96, 0.41, 0.36, 0.28, 0.26 and minority 0.27, 0.26, 0.14, 0.13, 0.08; V4, majority 0.97, 0.38, 0.36, 0.27, 0.26 and minority 0.29, 0.25, 0.16, 0.15, 0.08.", "The electrons with a U may settle in several states, and this is the lowest that a search found in this cell.", "Its Fermi level lies about 0.3 eV above a gap of about 0.4 eV, with 1 electron between them for every 18 atoms.", "The crystal comes out as a metal with its U, which suits insulators: a U favours moments, and an order of charges or orbitals that would open a gap can be missed."]}, "run_times": {"relaxation_and_ground_state": ["The learned potential PET-OMat, first guess at the structure, which DFT may not use (18 atoms): 8 s on 4 vCPUs (AMD EPYC).", "r²SCAN+U single point, 9 runs (18 atoms): from 21 s (30 k-points, spin-polarised, light settings) to 37 s (48 k-points, spin-polarised) on 4 vCPUs (AMD EPYC), summing to 4.7 min.", "r²SCAN+U single point, 25 runs (spin-polarised): from 16 s (18 atoms, 144 k-points, light settings) to 3.5 min (18 atoms, 480 k-points) on 16 vCPUs (AMD EPYC), summing to 22 min.", "r²SCAN+U search for the lowest filling of the orbitals, 2 runs (18 atoms, 18 k-points, spin-polarised, light settings): 23 s to 2.1 min each on 4 vCPUs (AMD EPYC).", "r²SCAN+U relaxation, 5 runs (spin-polarised): from 48 s (18 atoms, 192 k-points, 6 steps) to 8.7 min (36 atoms, 120 k-points, 11 steps) on 16 vCPUs (AMD EPYC), summing to 19 min.", "r²SCAN+U single point with band energies, 2 runs (18 atoms, 480 k-points, spin-polarised): 40 s (bands at 22 k-points) and 1.7 min (bands at 320 k-points) on 16 vCPUs (AMD EPYC).", "Together these used 12 vCPU-hours."]}}